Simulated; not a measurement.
{"formula": "Rb2WSCl5", "space_group": "I4mm", "property": "effective masses", "method": {"name": "r²SCAN+U+rVV10 without spin–orbit coupling or phonons, as the bare bands' conductivity masses, averaged over each edge's carriers at 300 K", "program": "The DFT code and BoltzTraP2 26.3.1"}, "notes": ["A carrier's mass is the harmonic mean over directions.", "The distance to the next band is the least at one k-point, among the states within 0.1 eV of the edge.", "The masses are averaged over magnetic domains.", "Spin–orbit coupling on its heavy atoms can change the masses markedly.", "The moments are held in their order, which a real crystal may have lost at 300 K. Another order, even of nearly the same energy, can halve or double a heavy mass.", "These masses can depend strongly on the U, and with the same U two codes differed by a quarter in one of our tests. Real carriers in such a crystal may hop as small polarons, which are left out.", "The remaining notes are on the crystal's structure and ground state.", "The magnetic orders were compared without spin–orbit coupling, which is strong on W, and can change which is lowest.", "r²SCAN+U+rVV10 can choose the wrong magnetic order, or give one to a crystal that really has none.", "A U can give moments to a compound with one d electron that really has none, as it does the metal SrVO₃, and VO₂, whose ions really pair."], "caution": "Some of these results are doubtful; see the notes after them.", "values": {"electron_mass_mₑ": 3.2, "electron_masses_by_direction_mₑ": {"in the ab plane": 4.5, "along c": 2.1}, "electron_density_of_states_mass_mₑ": 4.1, "effective_density_of_conduction_states_at_300_K_per_cm3": 2.1e+20, "distance_to_the_next_conduction_band_of_its_spin_eV": 0.06, "hole_mass_mₑ": 15, "hole_masses_by_direction_mₑ": {"in the ab plane": 12, "along c": 29}, "hole_density_of_states_mass_mₑ": 8.3, "effective_density_of_valence_states_at_300_K_per_cm3": 6e+20, "distance_to_the_next_valence_band_of_its_spin_eV": 0.26}, "structure": {"cell": {"a": 7.118, "c": 9.555}, "sites": [["Rb", "4b", 0, 0.5, 0], ["W", "2a", 0, 0, 0.2232], ["S", "2a", 0, 0, -0.0017], ["Cl", "2a", 0, 0, 0.4862], ["Cl", "8c", 0.2381, 0.2381, 0.2504]], "relaxed_in": "r²SCAN+U+rVV10 (U = 3 eV on W)", "starting_structure": "a calculated one from the Alexandria database"}, "ground_state": {"method": "r²SCAN+U+rVV10", "program": "dft", "energy_above_hull_meV_per_atom": 41, "magnetic_order": "antiferromagnetic"}, "notes_on_the_results": {"notes": ["The magnetic cell is twice as large as the crystal's primitive cell. That folds the bands, so the next band can be the same one, brought from another wavevector.", "The remaining notes are on the crystal's structure and ground state.", "The gap in r²SCAN+U+rVV10 may be too narrow, but a U on Mo or W can also open a gap in a crystal that is really a metal."], "on_the_method": {"known_error": "We have no test on magnets or on bands as narrow as its electrons' and holes', whose masses depend strongly on the functional and the U, and whose real carriers often hop as small polarons."}}, "run_times": {"this_property": ["r²SCAN+U+rVV10 single point with band energies, 6 runs (18 atoms, 96 k-points, spin-polarised): from 17 s (bands at 1 k-point) to 2.8 min (bands at 320 k-points) on 16 vCPUs (Intel Xeon), summing to 9.2 min.", "BoltzTraP2, band interpolation and Boltzmann transport (18 atoms, 12 bands, 241 irreducible k-points): 4 s on 4 vCPUs (Intel Xeon).", "Together these used 2.4 vCPU-hours."]}}